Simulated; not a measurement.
{"formula": "ScOF", "space_group": "Fddd", "property": "refractive index and optical absorption", "method": {"name": "r²SCAN by independent particles, moved to HSE06's gap, without excitons, local fields, phonons or spin–orbit coupling", "program": "dft", "known_error": "In our tests on 54 crystals with direct gaps over 1.2 eV, it missed the refractive index measured below the gap by 3% on average, while Abbe numbers were about a quarter too high, and absorption near the edge was often only half the measured."}, "notes": ["The onsets share the error of HSE06's gap. In our tests on 19 crystals other than halides to which it gave over 6 eV, HSE06 missed the measured gap, mostly an edge of absorption, by 0.65 eV on average, and was usually too narrow.", "The remaining notes are on the crystal's structure and ground state.", "The gap in r²SCAN is typically 20 to 30% too narrow, by our tests."], "caution": "The crystal's structure or ground state is in some doubt; see the notes after the results.", "values": {"refractive_index_at_long_wavelengths": 1.8, "electronic_permittivity": 3.25, "refractive_index_at_589_nm": 1.83, "refractive_index_at_589_nm_by_polarisation": {"along a": 1.79, "along b": 1.84, "along c": 1.85}, "birefringence_at_long_wavelengths": 0.054, "birefringence_at_589_nm": 0.057, "abbe_number": 49, "onset_of_direct_absorption_at_1_per_μm_eV": 6.76, "onset_above_band_gap_eV": 0.1, "onset_of_direct_absorption_at_10_per_μm_eV": 6.97, "direct_absorption_at_589_nm_per_μm": 0, "efficiency_of_an_ideal_solar_cell_0.5_μm_thick_by_direct_absorption_percent": 0.0}, "structure": {"origin_choice": 2, "cell": {"a": 6.963, "b": 8.041, "c": 9.947}, "sites": [["Sc", "16f", 0.125, 0.4249, 0.125], ["O", "16g", 0.125, 0.125, 0.4907], ["F", "16c", 0, 0, 0]], "relaxed_in": "r²SCAN", "starting_structure": "a calculated one from the Open Quantum Materials Database"}, "ground_state": {"method": "r²SCAN", "program": "dft", "energy_above_hull_meV_per_atom": 35, "magnetic_order": "none"}, "notes_on_the_results": {"notes": ["Every transition is moved up by 1.37 eV, which makes the least direct gap 6.69 eV, as in HSE06. The band gap in HSE06 is 6.66 eV, and without phonons nothing is absorbed between the two.", "The transition across r²SCAN's least direct gap, at Γ, is weak: its Kane energy 2|p|²/m is 0.43 eV, as a mean over polarisations (1.3 along a, 0.00 along b and 0.00 along c). The first transition at that point whose mean Kane energy is 1 eV or more lies 0.08 eV higher.", "The polarisations' onsets lie close together: their spread, from where one reaches 1 per μm to where all do, is 0.07 eV.", "Up to 14 eV, the mean ε₂, smoothed by 0.1 eV, has peaks of 4.2 at 8.2 eV, 6.4 at 10.3 eV and 2.3 at 13.0 eV.", "The remaining notes are on the crystal's structure and ground state.", "The crystal lies 35 meV per atom above another structure of this formula, one from the Materials Project in space group P2_1/c."]}, "run_times": {"this_property": ["HSE06 single point with band energies (12 atoms, 45 k-points, bands at 7 k-points): 11 s on 16 vCPUs (AMD EPYC).", "r²SCAN single point with independent-particle optics (12 atoms, 128 k-points, 101 bands, k·p interpolation between the k-points): 43 s on 4 vCPUs (AMD EPYC).", "r²SCAN single point with independent-particle optics (12 atoms, 128 k-points, 1 k-point for the optics, 42 empty bands): 12 s on 4 vCPUs (AMD EPYC).", "Together these used 6.6 vCPU-minutes."]}}